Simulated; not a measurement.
{"formula": "LiAgBi2S4", "space_group": "P2/m", "property": "band gap", "method": {"name": "HSE06, without phonons or spin–orbit coupling, but for the values that name the coupling", "program": "dft", "known_error": "In our tests on 56 compounds of Tl, Pb or Bi, HSE06 without spin–orbit coupling missed the measured gap by 0.5 eV on average, and was usually too wide."}, "notes": ["The change that spin–orbit coupling makes to the gap is from HSE06 made self-consistent with it.", "The gap with the coupling is the one to compare with measurement.", "In our tests on 16 gaps under 4 eV, HSE06 with the coupling was 0.2 eV narrower than measured on average, and it can be 1 eV narrower in an ionic crystal.", "Coordinates of k are in the reciprocal axes of the conventional cell."], "structure": {"cell": {"a": 6.781, "b": 3.995, "c": 6.927, "beta": 110.18}, "sites": [["Li", "1a", 0, 0, 0], ["Ag", "1f", 0, 0.5, 0.5], ["Bi", "1e", 0.5, 0.5, 0], ["Bi", "1g", 0.5, 0, 0.5], ["S", "2m", 0.2418, 0, 0.7474], ["S", "2n", 0.2421, 0.5, 0.2447]], "relaxed_in": "r²SCAN", "starting_structure": "a calculated one from the Alexandria database"}, "values": {"band_gap_eV": 1.19, "gap_type": "indirect", "valence_top_at": "zone-boundary point k = (0, 0.5, 0)", "conduction_bottom_at": "zone-boundary point k = (0.5, 0, 0)", "least_direct_gap_eV": 1.94, "least_direct_gap_at": "zone-boundary point k = (0.5, 0, 0)", "band_gap_with_spin_orbit_eV": 0.68, "least_direct_gap_with_spin_orbit_eV": 1.41}, "ground_state": {"method": "r²SCAN", "program": "dft", "energy_above_hull_meV_per_atom": 8, "band_gap_eV": 0.86, "band_gap_with_spin_orbit_eV": 0.41, "magnetic_order": "none"}, "run_times": {"this_property": ["HSE06 single point with band energies, 2 runs (8 atoms): 19 s (30 k-points, bands at 2 k-points) and 31 s (96 k-points, bands at 8 k-points) on 16 vCPUs (Intel Xeon).", "HSE06 single point (8 atoms, 96 k-points): 30 s on 16 vCPUs (Intel Xeon).", "HSE06+SOC single point with band energies (8 atoms, 30 k-points, bands at 2 k-points): 54 s on 16 vCPUs (Intel Xeon).", "Together these used 36 vCPU-minutes."]}}